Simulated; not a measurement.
{"series": "Ions by the loss of Me from AlMe2L (L neutral), in the gas", "what_changes": "the ligand L", "about": "These values are gathered from the members' own records, and the series may have further members that aren't given here. A pair of members is compared in the methods that have both. The methods disagree on it if two put it in opposite orders, each by more than any stated margin, and it's otherwise too close to tell if one is within that margin. Signs are counted likewise. A percentage is null where the mean size is within the margin. Agreement between methods doesn't show that they're right.", "quantities": [{"quantity": "the threshold at 0 K of dissociative attachment, with the electron on what is lost, in eV"}, {"quantity": "the threshold at 0 K of dissociative ionisation, in eV", "methods_and_checks": ["A threshold is the least energy that an electron has to bring for the parts at rest, with no barrier or resonance calculated, and a negative one means that the step gives out energy. Single points in PySCF, in a triple-zeta basis with diffuse functions (quadruple zeta for CCSD(T)), on ωB97X-D3(BJ) structures, with a shared spin–orbit shift and, unless the value is vertical, zero-point energy. A member may never have been made. Each ion has the lowest form that any start reached. Other isomers weren't searched for, and may lie lower. The check that follows covers only the members that are marked as within it. On 16 measured thresholds of dissociative ionisation (of halomethanes, three hydrides and three carbonyls), ωB97M-V is off by a mean of 0.25 eV (2.1%), which passes the limit of 3% that was set beforehand, as do its trends."], "members": [{"member": "e⁻ + AlMe2(PH3) → AlMe(PH3)⁺ + CH3 + 2 e⁻ (L = PH3, phosphine)", "ωB97M-V": 8.75, "PBE0-D3(BJ)": 8.78, "r²SCAN-D4": 8.73, "B2GP-PLYP-D3(BJ)": 8.66, "CCSD(T)": 8.83}, {"member": "e⁻ + AlMe2(AsH3) → AlMe(AsH3)⁺ + CH3 + 2 e⁻ (L = AsH3, arsine)", "ωB97M-V": 8.77, "PBE0-D3(BJ)": 8.8, "r²SCAN-D4": 8.74, "B2GP-PLYP-D3(BJ)": 8.69, "CCSD(T)": 8.86}, {"member": "e⁻ + AlMe2(NH3) → AlMe(NH3)⁺ + CH3 + 2 e⁻ (L = NH3, ammine)", "ωB97M-V": 8.49, "PBE0-D3(BJ)": 8.51, "r²SCAN-D4": 8.43, "B2GP-PLYP-D3(BJ)": 8.44, "CCSD(T)": 8.62}, {"member": "e⁻ + AlMe2(NMe3) → AlMe(NMe3)⁺ + CH3 + 2 e⁻ (L = NMe3, trimethylamine)", "ωB97M-V": 8.22, "PBE0-D3(BJ)": 8.22, "r²SCAN-D4": 8.15, "B2GP-PLYP-D3(BJ)": 8.15, "CCSD(T)": 8.33}, {"member": "e⁻ + AlMe2(OH2) → AlMe(OH2)⁺ + CH3 + 2 e⁻ (L = OH2, aqua)", "ωB97M-V": 8.57, "PBE0-D3(BJ)": 8.6, "r²SCAN-D4": 8.52, "B2GP-PLYP-D3(BJ)": 8.51, "CCSD(T)": 8.67}], "agreement": {"margin": 0.05, "all methods": {"on_each_member's_sign": {"agree": 5, "disagree": 0}, "on_each_pair's_order": {"agree": 8, "disagree": 0}}, "PBE0-D3(BJ) against ωB97M-V": {"on_each_member's_sign": {"agree": 5, "disagree": 0}, "on_each_pair's_order": {"agree": 9, "disagree": 0, "too_close_to_tell": 1}, "mean_difference": 0.022, "mean_absolute_difference_as_percent_of_the_mean_size": 0.3, "mean_absolute_difference_in_changes_between_members_as_percent_of_their_mean_size": 5.1}, "r²SCAN-D4 against ωB97M-V": {"on_each_member's_sign": {"agree": 5, "disagree": 0}, "on_each_pair's_order": {"agree": 9, "disagree": 0, "too_close_to_tell": 1}, "mean_difference": -0.046, "mean_absolute_difference_as_percent_of_the_mean_size": 0.5, "mean_absolute_difference_in_changes_between_members_as_percent_of_their_mean_size": 9.6}, "B2GP-PLYP-D3(BJ) against ωB97M-V": {"on_each_member's_sign": {"agree": 5, "disagree": 0}, "on_each_pair's_order": {"agree": 9, "disagree": 0, "too_close_to_tell": 1}, "mean_difference": -0.07, "mean_absolute_difference_as_percent_of_the_mean_size": 0.8, "mean_absolute_difference_in_changes_between_members_as_percent_of_their_mean_size": 7.4}, "CCSD(T) against ωB97M-V": {"on_each_member's_sign": {"agree": 5, "disagree": 0}, "on_each_pair's_order": {"agree": 8, "disagree": 0}, "mean_difference": 0.102, "mean_absolute_difference_as_percent_of_the_mean_size": 1.2, "mean_absolute_difference_in_changes_between_members_as_percent_of_their_mean_size": 8.8}}}, {"quantity": "the threshold at 0 K of dissociative attachment, with the electron on what remains, in eV"}]}